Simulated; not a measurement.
{"series": "Exchange of NMe2 in SiMe(NMe2)3 with a co-reactant, in the gas", "what_changes": "the co-reactant", "about": "These values are gathered from the members' own records, and the series may have further members that aren't given here. A pair of members is compared in the methods that have both. The methods disagree on it if two put it in opposite orders, each by more than any stated margin, and it's otherwise too close to tell if one is within that margin. Signs are counted likewise. A percentage is null where the mean size is within the margin. Agreement between methods doesn't show that they're right.", "quantities": [{"quantity": "the reaction's enthalpy at 298 K, in kJ/mol", "methods_and_checks": ["Single points, in Gaussian bases, on PBE0-D3(BJ) structures, with shared vibrational and spin–orbit terms. CCSD(T) is in a triple-zeta basis, with MP2's correction to quadruple zeta. A member may never have been made. The check that follows covers only the members that are marked as within it. On 30 measured exchange enthalpies (nearly all the mean, per ligand, of replacing all of a centre's halides, methyls or hydrides with HF or water), ωB97M-V is off by a mean of 5 kJ/mol (11%), and passes the marks that were set beforehand."], "members": [{"member": "HF, which leaves F on the centre and gives H–NMe2", "ωB97M-V": -92.8, "PBE0-D3(BJ)": -88.8, "r²SCAN-D4": -99.5, "ωB97M(2)": -92.5, "CCSD(T)": -91.7}, {"member": "NH3, which leaves NH2 on the centre and gives H–NMe2", "ωB97M-V": 6.0, "PBE0-D3(BJ)": 4.9, "r²SCAN-D4": 3.6, "ωB97M(2)": 5.5, "CCSD(T)": 6.4}, {"member": "H2O, which leaves OH on the centre and gives H–NMe2", "ωB97M-V": -42.4, "PBE0-D3(BJ)": -40.6, "r²SCAN-D4": -47.5, "ωB97M(2)": -43.0, "CCSD(T)": -42.2}], "agreement": {"margin": 4.0, "all methods": {"on_each_member's_sign": {"agree": 2, "disagree": 0, "too_close_to_tell": 1}, "on_each_pair's_order": {"agree": 3, "disagree": 0}}, "PBE0-D3(BJ) against ωB97M-V": {"on_each_member's_sign": {"agree": 3, "disagree": 0}, "on_each_pair's_order": {"agree": 3, "disagree": 0}, "mean_difference": 1.57, "mean_absolute_difference_as_percent_of_the_mean_size": 4.9, "mean_absolute_difference_in_changes_between_members_as_percent_of_their_mean_size": 5.2}, "r²SCAN-D4 against ωB97M-V": {"on_each_member's_sign": {"agree": 2, "disagree": 0, "too_close_to_tell": 1}, "on_each_pair's_order": {"agree": 3, "disagree": 0}, "mean_difference": -4.73, "mean_absolute_difference_as_percent_of_the_mean_size": 10.1, "mean_absolute_difference_in_changes_between_members_as_percent_of_their_mean_size": 4.4}, "ωB97M(2) against ωB97M-V": {"on_each_member's_sign": {"agree": 3, "disagree": 0}, "on_each_pair's_order": {"agree": 3, "disagree": 0}, "mean_difference": -0.267, "mean_absolute_difference_as_percent_of_the_mean_size": 1.0, "mean_absolute_difference_in_changes_between_members_as_percent_of_their_mean_size": 0.9}, "CCSD(T) against ωB97M-V": {"on_each_member's_sign": {"agree": 3, "disagree": 0}, "on_each_pair's_order": {"agree": 3, "disagree": 0}, "mean_difference": 0.567, "mean_absolute_difference_as_percent_of_the_mean_size": 1.2, "mean_absolute_difference_in_changes_between_members_as_percent_of_their_mean_size": 0.9}}}, {"quantity": "the saddle point's enthalpy over the separate reactants at 298 K, in kJ/mol", "methods_and_checks": ["Single points, in Gaussian bases, on PBE0-D3(BJ) structures, with shared vibrational and spin–orbit terms. CCSD(T) is in a triple-zeta basis, with MP2's correction to quadruple zeta. A member may never have been made. The check that follows covers only the members that are marked as within it. A check on 9 measured activation energies (of β-hydride elimination from alkyls of B, Al and Ga, and of the decay of SiH4, Si2H6 and GeH4) missed its marks, as only 5 gave a saddle in PBE0. With ωB97M-V added for such saddles, 9 of the same cases give one, and ωB97M-V is off by a mean of 10 kJ/mol (6.3%), and most on Si2H6, whose saddle lies under its products. Its changes between like molecules are 83% off, and too few are clear for a verdict. Any complex of the two reactants isn't calculated here. Where a Lewis acid meets a base such as NH3 or H2O, the barrier from their complex can be higher by 100 kJ/mol or more."], "members": [{"member": "HF, which leaves F on the centre and gives H–NMe2", "ωB97M-V": 16.2, "PBE0-D3(BJ)": 19.0, "r²SCAN-D4": 9.5, "ωB97M(2)": 18.4, "CCSD(T)": 24.4}, {"member": "NH3, which leaves NH2 on the centre and gives H–NMe2", "ωB97M-V": 150.9, "PBE0-D3(BJ)": 141.3, "r²SCAN-D4": 138.0, "ωB97M(2)": 151.6, "CCSD(T)": 150.3}, {"member": "H2O, which leaves OH on the centre and gives H–NMe2", "ωB97M-V": 89.9, "PBE0-D3(BJ)": 87.4, "r²SCAN-D4": 80.4, "ωB97M(2)": 91.5, "CCSD(T)": 93.1}], "agreement": {"margin": 4.0, "all methods": {"on_each_member's_sign": {"agree": 3, "disagree": 0}, "on_each_pair's_order": {"agree": 3, "disagree": 0}}, "PBE0-D3(BJ) against ωB97M-V": {"on_each_member's_sign": {"agree": 3, "disagree": 0}, "on_each_pair's_order": {"agree": 3, "disagree": 0}, "mean_difference": -3.1, "mean_absolute_difference_as_percent_of_the_mean_size": 5.8, "mean_absolute_difference_in_changes_between_members_as_percent_of_their_mean_size": 9.2}, "r²SCAN-D4 against ωB97M-V": {"on_each_member's_sign": {"agree": 3, "disagree": 0}, "on_each_pair's_order": {"agree": 3, "disagree": 0}, "mean_difference": -9.7, "mean_absolute_difference_as_percent_of_the_mean_size": 11.3, "mean_absolute_difference_in_changes_between_members_as_percent_of_their_mean_size": 4.6}, "ωB97M(2) against ωB97M-V": {"on_each_member's_sign": {"agree": 3, "disagree": 0}, "on_each_pair's_order": {"agree": 3, "disagree": 0}, "mean_difference": 1.5, "mean_absolute_difference_as_percent_of_the_mean_size": 1.8, "mean_absolute_difference_in_changes_between_members_as_percent_of_their_mean_size": 1.1}, "CCSD(T) against ωB97M-V": {"on_each_member's_sign": {"agree": 3, "disagree": 0}, "on_each_pair's_order": {"agree": 3, "disagree": 0}, "mean_difference": 3.6, "mean_absolute_difference_as_percent_of_the_mean_size": 4.7, "mean_absolute_difference_in_changes_between_members_as_percent_of_their_mean_size": 6.5}}}]}